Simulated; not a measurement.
{"formula": "BaNd2CuO5", "space_group": "P4/mbm", "property": "relaxed structure and ground state", "method": {"name": "revPBE+D3", "program": "our DFT code", "in_general": "The crystal is relaxed with density functional theory in our DFT code, a plane-wave PAW code, using revPBE+D3, with spin. That is revPBE, a GGA functional, with the D3(BJ) correction for dispersion forces. DFT starts from a learned potential's guess (PET-MAD or PET-OMat) where that lies near the starting structure, and from the starting structure too where the guess goes far. A few collinear magnetic orders are tried wherever a moment survives, and the relaxation keeps the starting symmetry unless such an order lowers it. All this is at 0 K, for perfectly ordered crystals, without zero-point energy, spin–orbit coupling or a Hubbard U.", "caveats": ["Holding 4f in the core can leave false steps in formation energy against La and Lu, which keep it in the valence. We haven't measured them in revPBE+D3. A frozen 4f shell overstates the lanthanides' contraction. In our r²SCAN tests against measured cells, insulators' volumes were typically 2% too large with Pr or Nd and 1 to 2% too small with Dy to Tm, against 0.5% too large with Y, La or Lu.", "Our PAW files hold the 4f electrons of Nd in the core, as those of a trivalent ion, so its 4f moments and levels are left out unless a method treats that shell by name."]}, "notes": ["Nd is calculated as trivalent, with its 4f electrons held in the core, so their moment and levels are left out. Its PAW file is pslibrary's, regenerated by Quantum ESPRESSO 7.5's atomic code with an added f projector that was set by agreement with VASP.", "Holding 4f in the core can leave false steps in formation energy against La and Lu, which keep it in the valence. We haven't measured them in revPBE+D3. A frozen 4f shell overstates the lanthanides' contraction. In our r²SCAN tests against measured cells, insulators' volumes were typically 2% too large with Pr or Nd and 1 to 2% too small with Dy to Tm, against 0.5% too large with Y, La or Lu."], "values": {"volume_Å3_per_atom": 14.62, "density_g_per_cm3": 7.19, "formation_energy_eV_per_atom": -2.555, "band_gap_eV": 0.87, "least_direct_gap_eV": 1.84, "magnetic_order_without_4f_moments": "ferromagnetic", "net_spin_moment_without_4f_moments_μB_per_formula_unit": 1.0, "largest_atomic_spin_moment_without_4f_moments_μB": 0.55}, "structure": {"cell": {"a": 6.711, "c": 5.841}, "sites": [["Ba", "2a", 0, 0, 0], ["Nd", "4h", 0.1722, 0.6722, 0.5], ["Cu", "2d", 0, 0.5, 0], ["O", "2b", 0, 0, 0.5], ["O", "8k", 0.3596, 0.8596, 0.2416]], "relaxed_in": "revPBE+D3", "starting_structure": "a measured one from the Crystallography Open Database", "before_relaxation": {"space_group": "P4/mbm", "cell": {"a": 6.703, "c": 5.819}, "sites": [["Ba", "2a", 0, 0, 0], ["Nd", "4h", 0.1739, 0.6739, 0.5], ["Cu", "2d", 0, 0.5, 0], ["O", "2b", 0, 0, 0.5], ["O", "8k", 0.362, 0.862, 0.237]]}}, "measured": ["Measured at an unlisted temperature: a = 6.703 Å and c = 5.819 Å (Monatshefte für Chemie 117, 465, 1986; COD 2002119). The relaxed volume is 0.6% larger. In the measured cell, the relaxed fractional coordinates put every atom within 0.04 Å of its measured place."], "notes_on_the_results": {"notes": ["Relaxed BaNd₂CuO₅: space group P4/mbm, 18 atoms in the primitive cell, 14.62 Å³ per atom, 7.19 g/cm³", "Neighbours: Ba has 10 O (2 at 2.92 and 8 at 2.95 Å). Nd has 8 O (2 at 2.33, 2 at 2.48 and 4 at 2.59 Å). Cu has 4 O at 1.94 Å [CuO₄ square, angles 87 to 93°]. O1 has 4 Nd at 2.48 Å and 2 Ba at 2.92 Å. O2 has 1 Cu at 1.94 Å, 3 Nd (1 at 2.33 and 2 at 2.59 Å) and 2 Ba at 2.95 Å. The shortest Nd–Nd distance is 3.27 Å, Nd–Cu 3.35 Å, Ba–Cu 3.36 Å and Ba–Nd 3.83 Å.", "Formation energy: −2.555 eV per atom, from bcc Ba (space group Im-3m), double hcp Nd (space group P6_3/mmc), fcc Cu (space group Fm-3m) and O₂ molecules.", "Magnetism: undecided, since the lowest states are too close to rank with confidence. One has opposed spins and no net moment, and the results here are for another, which is ferromagnetic, with a net moment of 1.00 μB per formula unit (μ₀M = 0.089 T). The moments within atomic spheres, whose radii are about 0.4 of each atom's shortest bond and so grow with it, are Cu 0.55, O2 0.10 μB. Nd's 4f moment is left out, since its 4f electrons are held in the core.", "No state is clearly lower than this one, of those found from nine collinear starts. On the structure relaxed from parallel spins, rougher runs with fewer k-points give the states these energies in meV per Cu, by the share of Cu–Cu pairs that are opposed: all at 4.75 Å, all at 5.84 Å and none at 6.71 Å, −0.2; parallel, 0; half at 4.75 Å, all at 5.84 Å and all at 6.71 Å, +0.5; half at 4.75 Å, all at 5.84 Å and half at 6.71 Å, +0.6. With the full k-points, and relaxed only where that promised a gain, the best other state lies 0.2 meV per Cu lower. That is within these runs' error, and here parallel spins are shown. The gap depends on the order: in revPBE+D3 and on the same k-points, the other state, with opposed spins and no net moment, has a gap that is 0.12 eV wider. The list leaves out further states, from +0.6 up.", "Band gap (revPBE+D3): 0.87 eV, from the top of the valence bands at M in the majority spin to the bottom of the conduction bands at a point near k = (0.29, 0.29, 0.5) in the other. The least direct gap within one spin is 1.84 eV, at a point near k = (0.22, 0.22, 0.29). Here k is in the reciprocal axes of the conventional cell."]}, "run_times": {"this_calculation": ["The learned potential PET-OMat, first guess at the structure, which DFT may not use (18 atoms): 7 s on 4 vCPUs (AMD EPYC).", "Our DFT code, revPBE+D3 single point, 15 runs: from 3 s (18 atoms, 48 k-points, light settings) to 78 s (36 atoms, 24 k-points, spin-polarised, light settings) on 4 vCPUs, summing to 6.5 min.", "Our DFT code, revPBE+D3 single point (36 atoms, 72 k-points, spin-polarised): 13 s on 16 vCPUs (AMD EPYC).", "Our DFT code, revPBE+D3 relaxation (18 atoms, 72 k-points, spin-polarised, 7 steps): 88 s on 16 vCPUs (Intel Xeon).", "Our DFT code, revPBE+D3 single point with band energies, 2 runs (18 atoms, 144 k-points, spin-polarised): 20 s (bands at 37 k-points) and 28 s (bands at 59 k-points) on 16 vCPUs (Intel Xeon).", "Our DFT code, revPBE+D3 single point with band energies (18 atoms, 144 k-points, bands at 11 k-points, spin-polarised): 24 s on 4 vCPUs (AMD EPYC).", "s-dftd3, D3 dispersion energies at several volumes (18 atoms): 1 s on 4 vCPUs (Intel Xeon).", "Together these used 68 vCPU-minutes."]}}